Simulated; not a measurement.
{"formula": "Sn3Bi2Sb6", "space_group": "R-3m", "property": "barrier to an atom's migration", "of": {"atom": "Sb", "mechanism": "interstitial", "path": "the easiest"}, "method": {"name": "r²SCAN+rVV10 in a supercell, on paths from nudged elastic bands in the learned potential PET-MAD", "program": "The DFT code, with UPET 0.3.1 and ASE 3.30 for the paths", "known_error": ""}, "notes": ["The barrier is the least energy, above the lowest form of one isolated interstitial, at which the hops that were found join into an endless path. The energy to make the interstitial, its binding to other defects, and zero-point motion are left out.", "The supercell has 66 atoms and repeats every 8.8 Å, with the crystal's lattice held. The interstitial is neutral, since the crystal is a metal.", "The potential's own figures, the hops' lengths and the size corrections come from structures that the learned potential PET-MAD relaxed and DFT didn't. The potential was trained on r²SCAN.", "Each energy has its own size correction, for the strain between the defect and its periodic copies, which the potential finds in a cell of 264 atoms.", "An element's sites are numbered in the order in which the structure lists them.", "The search follows a limited number of forms and hops, and can miss a lower path.", "Fixed settings of the search for hops, unless a run says otherwise: BFGS relaxes the defect's forms to 0.015 eV/Å or for 150 steps, whichever comes first. Each hop is first relaxed halfway along, in up to 5 of the roomiest ways past the atoms in between. Only hops that may bear on a barrier, and a few more, get a band, by one of those ways. Another way gets one only if its middle lies below that band's top, so a lower way can be missed. A band starts with 5 to 9 images between its ends, and has springs of 1 eV/Å² and the improved tangent. FIRE moves it to 0.3 eV/Å or for 25 steps, and then, with its top image climbing and looser limits for the others, to 0.04 eV/Å or for 80 steps. A band that passes a resting place is split there. A top image that hasn't settled is then moved on its own, by BFGS. A hop is given up if its ends relax to other places, if over 0.12 eV/Å is left on its top image, or if an atom jumps over 2.2 Å between images. In a larger cell BFGS relaxes each form and saddle to 0.01 eV/Å or for 110 steps, with a saddle kept from moving along its unstable mode, or along its band if none is found. It counts as lost there if its fastest atom's distance to one of its 4 nearest neighbours changes by over 0.3 Å. Any band still running 120 minutes into the search is stopped, and so is any relaxation at 180 minutes.", "Fixed settings of the denser bands in PET-MAD: up to 12 hops that still have no saddle, and may decide the easiest path or the barrier that was asked for, get such bands from two starts, and keep the lower. Those have 7 to 35 images between their ends, whatever number the run has set, and springs of 5 eV/Å². FIRE moves them whole for up to 250 steps, and only then do their top images climb, by BFGS. They are given up 220 minutes into the search, and in this potential the search's other two limits on time are 180 minutes longer than usual.", "Fixed settings of DFT's correction of a hop: it takes up to 10 quasi-Newton steps, which start from the potential's force constants and move no atom over 0.2 Å. They end once the next is predicted to change the energy by under 0.02 eV, or 0.06 after the last that is allowed, and that change is added. A saddle whose first forces reach 0.15 eV/Å (rms) is also tested by a step off it, if any step is left.", "The values leave out spin–orbit coupling."], "values": {"barrier_eV": 0.48, "path_crosses_the_crystal": "in the ab plane", "hops_calculated_in_DFT": [{"between": "form A and form A", "atoms_move_by_Å": [2.64, 1.44, 1.44], "saddle_above_the_lowest_form_eV": 0.48}], "neighbours_of_the_atom_that_moves_farthest": {"at_the_limiting_saddle": "2 Sb at 2.84 to 2.97 Å and 3 Sn at 2.89 to 3.16 Å", "nearest_other_atom_there": "Sn at 3.51 Å"}, "size_correction_in_the_barrier_eV": 0.03, "by_the_learned_potential_alone": {"barrier_eV": 0.33, "energies_along_the_limiting_hop_without_size_correction_eV": [0.0, 0.04, 0.12, 0.23, 0.31, 0.1, 0.01], "limiting_hop_bows_by_Å": 0.5}}, "structure": {"cell": {"a": 4.402, "c": 60.374}, "sites": [["Sn", "3a", 0, 0, 0], ["Sn", "6c", 0, 0, 0.2779], ["Bi", "6c", 0, 0, 0.1807], ["Sb", "6c", 0, 0, 0.0896], ["Sb", "6c", 0, 0, 0.3632], ["Sb", "6c", 0, 0, 0.4479]], "relaxed_in": "r²SCAN+rVV10", "starting_structure": "a calculated one, made by putting other elements into a structure from the Materials Project or the Crystallography Open Database and relaxing it with the learned potential PET-OMat"}, "ground_state": {"method": "r²SCAN+rVV10", "program": "dft", "energy_above_hull_meV_per_atom": 22, "magnetic_order": "none"}, "notes_on_the_results": {"notes": ["As the potential relaxes it, without DFT, the interstitial can rest in several forms. Form A is a pair of Sb atoms 2.73 Å apart, in place of one on a site of Sb2. Form B, which is 0.19 eV higher, is a pair of Sb atoms 2.73 Å apart, in place of one on a site of Sb1. Form C, which is 0.39 eV higher, is at (0.12, 0.06, 0.12), with 4 Sb at 2.80 to 3.22 Å and 3 Bi at 3.09 to 3.42 Å. Form D, which is 0.38 eV higher, is at (0.22, 0.11, 0.04), with 4 Sn at 2.79 to 3.26 Å and 3 Sb at 2.89 to 3.09 Å.", "On the potential's interstitial and saddle, r²SCAN+rVV10 found forces of 0.08 eV/Å (rms). Relaxing them in r²SCAN+rVV10 moved atoms by up to 0.12 Å. That took 1 step for the interstitial and 1 step for the saddle.", "Of 40 candidate hops, the potential has a finished band for 21. The search dropped 3 of the 40 beforehand, for lying over about 5 eV halfway or for sliding to another resting place. With no correction for the cell's size, it has the limiting hop's top at 0.31 eV. The lowest hops that this calculation left to the potential are one from form A to form B, in which 3 atoms move together, by 2.17, 1.54 and 1.30 Å, with its top at 0.29 eV; one from form B to form B, in which 3 atoms move together, by 2.58, 1.54 and 1.54 Å, at 0.41 eV; one from form C to form C, of 0.80 Å in the ab plane, at 0.42 eV. Those with no finished band include one from form C to form C, in which 2 atoms move, by 2.43 and 2.38 Å, whose roughly relaxed middle lies at 0.46 eV.", "No barrier is given for all three directions, since one candidate hop's saddle wasn't reached or wasn't sought, and the learned potential's rough energy halfway along it, 0.40 eV in this supercell, leaves open that this hop gives a lower path, once 0.23 eV is allowed for that energy's error.", "In the supercell the potential has 0.31 eV for the saddle that limits its own easiest path, and on the same structures, with no atom moved, a second potential, PET-OMat, has 0.22 eV."]}, "run_times": {"this_property": ["The learned potential PET-MAD, relaxations and nudged elastic bands for an interstitial's hops, then single points of the smaller cell in PET-OMat (67 atoms, at least 21 paths, minima and saddles relaxed again with 265 atoms): 52 min on 16 vCPUs (AMD EPYC).", "The learned potential PET-MAD, finite-difference Hessian to precondition DFT's steps, 2 runs (67 atoms): 43 to 46 s each on 4 vCPUs (AMD EPYC).", "r²SCAN+rVV10 single point, 4 runs (67 atoms, 30 k-points): 2.3 to 3.7 min each on 16 vCPUs, summing to 11 min.", "Together these used 17 vCPU-hours."]}}